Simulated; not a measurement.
{"material": "Rh₃Te₂ on InP(001)", "family": "metallic compounds on III–V and II–VI semiconductors", "design": {"semiconductor": "InP", "face": "(001)", "contact": "Rh3Te2"}, "name": "Rh₃Te₂ on InP(001)", "semiconductor": "InP", "semiconductor_face": "(001)", "contact": "Rh3Te2", "contact_structure": "relaxed from COD 2310516", "contact_space_group": "Cmcm", "spin": "none, so any magnetic order is left out", "terminating_element": null, "segregated_element": null, "method": "Periodic cells of alternating semiconductor and contact, each with two interfaces and its own orientation of the contact, which takes the strain. The learned potential PET-MAD chose each cell's endings and arrangement. Our DFT code then relaxed all but the semiconductor's middle in r²SCAN (PAW, 480 eV). A barrier joins r²SCAN's Fermi level to the bulk's HSE06 band edges through the electrostatic potential in that middle, with spin–orbit coupling in the valence edge. It and the interface energy are means of the cell's two interfaces. The interface energy is against the bulk semiconductor and the strained contact, whose strain energy is the learned potential's, at the chemical potentials given, which are in the middle of any range that is left free, and against the pure element for any added atoms. That with no reservoir has each cell at the potentials that favour it least, of those that the two crystals allow. A relaxation has settled once its forces are under 0.12 eV/Å and the next step promises under 0.03 eV, or once they are under 0.35 eV/Å and two steps have gained under 0.03 eV.", "check_against_measurements": {"summary": "This method failed its comparison with measurements on such contacts. Against 47 published barriers of cleanly laid contacts on III–V crystals, nearly all pure metals and two on an antimony-covered face, it was 0.30 eV off (root mean square), and 0.19 eV too low on average. The difference between two contacts on one crystal was 0.22 eV off, which is worse than the 0.17 eV of predicting none, though the difference between two semiconductors under one metal did beat that. These compounds, the ordered alloys and interface energies are unchecked. So these values are this method's, and aren't known to be a real contact's.", "properties": {}}, "notes": ["every interface is clean and at 0 K; the search lets the outer 3 to 4 Å of each crystal mix, which for a reactive metal can take up most or all of the contact, as that may be only 11 Å thick", "the search is short and can miss the lowest arrangement, and the barriers have no image lowering or band bending", "the k-mesh is shifted to leave out the zone's centre, so states at a band's very edge aren't sampled; a negative barrier means that the Fermi level lies in the band, and its size is rough", "VASP supplied the band edges' small steps from the k-mesh to the true extrema, and the spin–orbit shift"], "caution": "Some of these results are doubtful; see the notes after them.", "electron_barrier_eV": 0.53, "hole_barrier_eV": 0.8, "hse06_band_gap_eV": 1.34, "interface_energy_J_per_m2": 0.25, "interface_energy_with_no_reservoir_J_per_m2": 0.28, "values_are": "means over the cells", "cells_without_a_result": 0, "barrier_standard_error_eV": 0.14, "barrier_standard_error_is": "from the 0.14 eV by which such a contact's cells usually scatter", "chemical_potentials_against_the_elements_eV": {"In": -0.38, "P": -0.38, "Rh": -0.23, "Te": -0.35}, "cells": [{"contact_face": "(001)", "contact_strains_percent": [6.0, -5.8], "area_angstrom2": 69.7, "formula": "In34P34Rh43Te28", "electron_barrier_eV": 0.53, "hole_barrier_eV": 0.8, "interface_energy_J_per_m2": 0.25, "rough_electron_barriers_at_the_semiconductors_upper_and_lower_faces_from_the_field_in_its_middle_eV": [0.45, 0.62], "k_mesh": [4, 4, 1], "largest_force_eV_per_angstrom": 0.109, "relaxation_settled": true, "thickest_mixed_layer_angstrom": 2.6, "contact_atoms": 71, "contact_atoms_over_3.6_angstrom_from_the_semiconductors": 45, "structure_from_the_learned_potential": {"lattice_angstrom": [[8.349, 0.0, 0.0], [0.0, 8.349, 0.0], [1.444, -0.033, 43.895]], "species": ["Rh", "Te", "Te", "Rh", "Te", "Rh", "Rh", "Te", "Rh", "Te", "Te", "Rh", "Rh", "Te", "P", "Rh", "In", "P", "Rh", "In", "In", "In", "In", "P", "P", "P", "P", "In", "In", "In", "In", "P", "P", "P", "P", "In", "In", "In", "In", "P", "P", "P", "P", "In", "In", "In", "In", "P", "P", "P", "P", "In", "In", "In", "In", "P", "P", "P", "P", "In", "In", "In", "In", "P", "P", "P", "P", "In", "In", "In", "In", "P", "P", "P", "P", "In", "In", "In", "In", "Rh", "P", "P", "Te", "Rh", "Rh", "P", "Rh", "Rh", "Rh", "P", "Rh", "Rh", "In", "Te", "Te", "Rh", "Te", "Te", "Rh", "Te", "Rh", "Rh", "Rh", "Te", "Te", "Te", "Rh", "Rh", "Rh", "Te", "Te", "Te", "Rh", "Rh", "Rh", "Rh", "Rh", "Rh", "Te", "Te", "Te", "Rh", "Rh", "Rh", "Rh", "Rh", "Rh", "Te", "Te", "Te", "Rh", "Rh", "Rh", "Te", "Te", "Te", "Rh", "Rh", "Rh"], "cartesian_positions_angstrom": [[5.001, 4.293, -16.045], [3.889, 0.616, -16.043], [1.286, 3.268, -16.045], [8.17, 1.202, -15.872], [6.794, 6.095, -15.748], [1.876, 7.373, -15.797], [5.998, 0.051, -14.672], [6.408, 2.628, -14.523], [0.724, 5.188, -14.434], [3.323, 5.629, -14.342], [0.681, 0.115, -13.633], [3.382, -0.026, -13.548], [7.233, 6.643, -12.889], [3.054, 2.437, -12.622], [5.445, 8.16, -12.48], [0.212, 2.868, -12.45], [6.14, 4.157, -11.948], [0.449, 5.127, -12.201], [4.505, 6.18, -12.081], [6.828, 1.448, -10.865], [2.346, 6.089, -10.563], [1.652, 2.14, -10.222], [5.875, 6.326, -9.88], [2.012, 8.261, -9.005], [6.272, 3.997, -8.93], [2.072, 4.196, -8.793], [6.327, 0.128, -8.724], [4.204, 4.138, -7.404], [4.073, 8.411, -7.432], [-0.05, 4.176, -7.396], [0.082, 8.314, -7.314], [4.178, 6.28, -5.955], [4.165, 2.088, -5.892], [-0.004, 6.229, -5.877], [0.013, 2.089, -5.894], [6.262, 2.087, -4.428], [6.262, 6.262, -4.428], [2.087, 2.087, -4.428], [2.087, 6.262, -4.428], [6.262, 4.174, -2.952], [6.262, 0.0, -2.952], [2.087, 4.174, -2.952], [2.087, 0.0, -2.952], [0.0, 8.349, -1.476], [0.0, 4.174, -1.476], [4.174, 8.349, -1.476], [4.174, 4.174, -1.476], [0.0, 2.087, 0.0], [0.0, 6.262, 0.0], [4.174, 2.087, 0.0], [4.174, 6.262, 0.0], [2.087, 6.262, 1.476], [2.087, 2.087, 1.476], [6.262, 6.262, 1.476], [6.262, 2.087, 1.476], [2.087, 0.0, 2.952], [2.087, 4.174, 2.952], [6.262, 0.0, 2.952], [6.262, 4.174, 2.952], [4.174, 4.174, 4.428], [4.174, 8.349, 4.428], [0.0, 4.174, 4.428], [0.0, 0.0, 4.428], [4.2, 6.253, 5.917], [4.208, 2.094, 5.89], [-0.04, 6.251, 5.897], [-0.016, 2.097, 5.928], [6.239, 2.099, 7.445], [6.273, 6.208, 7.456], [2.124, 2.099, 7.333], [2.063, 6.306, 7.312], [2.062, 4.216, 8.775], [2.114, 8.366, 8.797], [6.297, 8.33, 8.851], [6.135, 4.156, 9.033], [8.403, 3.767, 10.239], [4.18, 8.046, 10.286], [0.058, 0.281, 10.305], [3.883, 4.311, 10.584], [6.336, 4.207, 11.937], [6.666, 6.457, 12.098], [2.144, 2.996, 12.269], [5.319, 1.678, 12.25], [4.272, 6.362, 12.301], [0.103, 2.062, 12.312], [2.069, 6.322, 12.428], [2.785, 0.873, 12.657], [0.231, 7.507, 12.709], [0.672, 4.656, 12.927], [7.208, 3.407, 13.967], [6.584, 5.881, 14.249], [6.822, 1.056, 14.315], [4.317, 7.989, 14.54], [4.216, 4.85, 14.639], [1.076, 0.66, 14.648], [6.16, 3.49, 15.954], [1.16, 4.7, 16.224], [6.85, 7.62, 16.296], [3.089, 6.419, 16.377], [4.03, 2.012, 16.348], [4.727, 8.217, 17.726], [7.393, 5.435, 17.662], [1.853, 2.632, 17.739], [4.733, 5.454, 18.232], [7.548, 2.602, 18.118], [2.011, 8.171, 18.218], [1.875, 5.428, 18.714], [4.721, 2.756, 18.68], [7.531, 8.251, 18.717], [5.392, 0.59, 20.147], [8.162, 6.116, 20.125], [2.598, 3.346, 20.14], [3.654, 7.025, 20.135], [6.564, 4.137, 20.118], [0.922, 1.42, 20.166], [1.907, 5.502, 21.632], [4.693, 2.738, 21.603], [7.479, 8.293, 21.628], [4.75, 5.399, 22.026], [7.541, 2.602, 22.084], [1.962, 8.154, 22.059], [4.623, 8.223, 22.556], [7.406, 5.44, 22.536], [1.841, 2.658, 22.562], [3.15, 6.406, 24.018], [5.915, 3.678, 24.007], [0.41, 0.83, 24.001], [1.226, 4.737, 24.053], [3.989, 1.948, 24.008], [6.792, 7.518, 24.032], [4.674, 8.114, 25.505], [7.501, 5.446, 25.495], [1.821, 2.618, 25.514], [4.794, 5.338, 25.92], [7.486, 2.643, 25.896], [1.941, 8.072, 25.908], [1.946, 5.465, 26.504], [4.756, 2.636, 26.408], [7.569, 8.295, 26.404]]}, "structure_relaxed_in_r2scan": {"lattice_angstrom": [[8.349, 0.0, 0.0], [0.0, 8.349, 0.0], [1.51, -0.048, 43.866]], "species": ["Rh", "Te", "Te", "Rh", "Te", "Rh", "Rh", "Te", "Rh", "Te", "Te", "Rh", "Rh", "Te", "P", "Rh", "In", "P", "Rh", "In", "In", "In", "In", "P", "P", "P", "P", "In", "In", "In", "In", "P", "P", "P", "P", "In", "In", "In", "In", "P", "P", "P", "P", "In", "In", "In", "In", "P", "P", "P", "P", "In", "In", "In", "In", "P", "P", "P", "P", "In", "In", "In", "In", "P", "P", "P", "P", "In", "In", "In", "In", "P", "P", "P", "P", "In", "In", "In", "In", "Rh", "P", "P", "Te", "Rh", "Rh", "P", "Rh", "Rh", "Rh", "P", "Rh", "Rh", "In", "Te", "Te", "Rh", "Te", "Te", "Rh", "Te", "Rh", "Rh", "Rh", "Te", "Te", "Te", "Rh", "Rh", "Rh", "Te", "Te", "Te", "Rh", "Rh", "Rh", "Rh", "Rh", "Rh", "Te", "Te", "Te", "Rh", "Rh", "Rh", "Rh", "Rh", "Rh", "Te", "Te", "Te", "Rh", "Rh", "Rh", "Te", "Te", "Te", "Rh", "Rh", "Rh"], "cartesian_positions_angstrom": [[4.921, 4.299, -16.073], [3.797, 0.6, -16.019], [1.188, 3.275, -16.062], [8.092, 1.199, -15.807], [6.734, 6.072, -15.682], [1.753, 7.387, -15.721], [5.942, 0.037, -14.659], [6.272, 2.609, -14.59], [0.647, 5.152, -14.409], [3.213, 5.631, -14.361], [0.616, 0.18, -13.551], [3.341, -0.071, -13.523], [7.208, 6.623, -12.8], [3.04, 2.407, -12.664], [5.43, 8.226, -12.424], [0.211, 2.882, -12.406], [6.076, 4.121, -12.1], [0.449, 5.145, -12.147], [4.5, 6.206, -12.142], [6.827, 1.579, -10.753], [2.38, 6.158, -10.563], [1.682, 2.167, -10.213], [6.117, 6.305, -10.049], [2.031, 8.278, -9.0], [6.293, 3.986, -8.952], [2.122, 4.234, -8.81], [6.336, 0.083, -8.743], [4.243, 4.15, -7.408], [4.096, 8.395, -7.439], [-0.012, 4.164, -7.411], [0.089, 8.309, -7.319], [4.181, 6.281, -5.947], [4.17, 2.085, -5.901], [-0.002, 6.221, -5.886], [0.016, 2.085, -5.896], [6.262, 2.087, -4.428], [6.262, 6.262, -4.428], [2.087, 2.087, -4.428], [2.087, 6.262, -4.428], [6.262, 4.174, -2.952], [6.262, 0.0, -2.952], [2.087, 4.174, -2.952], [2.087, 0.0, -2.952], [0.0, 8.349, -1.476], [0.0, 4.174, -1.476], [4.174, 8.349, -1.476], [4.174, 4.174, -1.476], [0.0, 2.087, 0.0], [0.0, 6.262, 0.0], [4.174, 2.087, 0.0], [4.174, 6.262, 0.0], [2.087, 6.262, 1.476], [2.087, 2.087, 1.476], [6.262, 6.262, 1.476], [6.262, 2.087, 1.476], [2.087, 0.0, 2.952], [2.087, 4.174, 2.952], [6.262, 0.0, 2.952], [6.262, 4.174, 2.952], [4.174, 4.174, 4.428], [4.174, 8.349, 4.428], [0.0, 4.174, 4.428], [0.0, 0.0, 4.428], [4.207, 6.252, 5.915], [4.201, 2.1, 5.894], [-0.033, 6.252, 5.898], [-0.021, 2.1, 5.928], [6.236, 2.114, 7.444], [6.28, 6.193, 7.457], [2.116, 2.125, 7.341], [2.073, 6.302, 7.311], [2.061, 4.233, 8.809], [2.128, 8.377, 8.793], [6.304, 8.333, 8.836], [6.12, 4.151, 9.049], [8.41, 3.81, 10.298], [4.195, 8.049, 10.281], [0.069, 0.25, 10.294], [3.871, 4.294, 10.645], [6.344, 4.196, 11.983], [6.647, 6.446, 12.107], [2.132, 2.948, 12.317], [5.353, 1.662, 12.268], [4.268, 6.392, 12.307], [0.108, 2.002, 12.285], [2.07, 6.27, 12.436], [2.778, 0.814, 12.692], [0.247, 7.464, 12.694], [0.667, 4.598, 13.069], [7.197, 3.404, 13.995], [6.589, 5.898, 14.272], [6.923, 1.073, 14.34], [4.4, 7.981, 14.545], [4.222, 4.859, 14.646], [1.147, 0.455, 14.718], [6.162, 3.466, 15.982], [1.182, 4.715, 16.199], [6.876, 7.644, 16.329], [3.098, 6.446, 16.377], [4.033, 1.997, 16.337], [4.71, 8.239, 17.755], [7.364, 5.432, 17.64], [1.854, 2.668, 17.737], [4.744, 5.456, 18.204], [7.599, 2.561, 18.072], [2.049, 8.176, 18.283], [1.824, 5.472, 18.699], [4.678, 2.842, 18.652], [7.513, 8.272, 18.728], [5.392, 0.629, 20.152], [8.106, 6.092, 20.114], [2.574, 3.379, 20.131], [3.723, 6.955, 20.109], [6.674, 3.976, 20.089], [0.98, 1.371, 20.164], [1.861, 5.543, 21.621], [4.652, 2.795, 21.585], [7.472, 8.329, 21.642], [4.724, 5.408, 22.019], [7.548, 2.588, 22.115], [1.961, 8.147, 22.036], [4.574, 8.234, 22.524], [7.347, 5.458, 22.526], [1.79, 2.699, 22.548], [3.228, 6.312, 24.011], [5.935, 3.627, 24.013], [0.503, 0.771, 23.983], [1.19, 4.778, 24.037], [3.951, 1.946, 23.975], [6.785, 7.543, 24.021], [4.643, 8.146, 25.48], [7.472, 5.484, 25.503], [1.739, 2.663, 25.49], [4.812, 5.308, 25.875], [7.458, 2.652, 25.896], [1.953, 8.077, 25.936], [1.934, 5.505, 26.498], [4.714, 2.618, 26.372], [7.543, 8.37, 26.357]]}}], "notes_on_the_results": {"notes": ["in its cell the two crystals have mixed, so the interface isn't abrupt: the barrier there is that of the mixed layer found, and not of the contact's own crystal and face, and the interface energy includes the heat of that reaction, as far as this thin cell and short search let it go"]}, "run_times": ["structure search with the learned potential PET-MAD (139 atoms): 483 s on 16 vCPUs (Intel Xeon).", "r²SCAN relaxation in our DFT code (139 atoms): 237 s on 16 vCPUs (AMD EPYC).", "r²SCAN single point in our DFT code (139 atoms): 1,613 s on 16 vCPUs (AMD EPYC)."]}